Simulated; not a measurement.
{"formula": "Rb3PbPu3S8", "space_group": "R-3m", "property": "orbital make-up of the electronic states", "method": {"name": "r²SCAN+rVV10, with Löwdin's projections of the states", "program": "our DFT code", "known_error": "In our tests on 61 crystals, our DFT code and VASP agreed within 0.05 eV on a centre and 1 point on a share nine times in ten, but another choice of orbitals often changes a share by 10 to 60% of itself, and typically moves a centre by 0.1 eV, or by 0.3 for an early metal's d and 0.7 for a metal's p."}, "notes": ["Our DFT code projects the states on free atoms' orbitals, made orthogonal by Löwdin's method, and our own script averages over energy, so counts and shares are approximate.", "A shell's centre is the mean energy of the middle 80% of its filled states, over all its element's atoms, and its marks are the means around their 10% and 90% points. Its count includes its share of the bonds, so a formally empty shell has one too.", "Energies are from the Fermi level, and states are counted down to −12 eV, or −17 for Rb 4p, Pb 6s, Pb 6p, Pu 6d and S 3p. A shell may have gaps between its marks, so its centre is a mean and needn't be a level. Weight in a distant band can pull a mark far out, and the centre too.", "In reality the 5f states of Pu are much changed by spin–orbit coupling and by correlation, which are left out, so their figures are only a rough guide.", "Densities of states are of both spins, and are converged to about 5%, except beside narrow peaks and in dips. Those at the Fermi level are averaged over about 0.1 eV, so beside a steep edge they take in its tail.", "The empty d shell of Rb isn't projected on, though those of Ca, Sr and Ba are. So the other atoms' figures take in part of that weight, and can read up to about a fifth higher than they would beside one of those three.", "The rest of the states lies in shells that aren't named, such as most elements' outer s, or in no orbital, as between the atoms. Most metals' empty p shells aren't projected on, so their neighbours' counts and shares take in part of that weight.", "The d shell of Pu is wide enough to take in part of the neighbours' states, so its weight in the filled states and at the Fermi level can be too high.", "These states are calculated without spin–orbit coupling, which would split Pb 6p and Rb 4p.", "The remaining notes are on the crystal's structure and ground state.", "A partly filled 5f shell has several states in r²SCAN, and a calculation can end in one that is up to 0.1 eV per atom above the lowest, with another gap and another ranking of the magnetic orders.", "r²SCAN puts the filled 5f levels of plutonium too high and the empty ones too low, which can close a gap, and then makes its magnetic order unreliable.", "r²SCAN+rVV10 can give a metal moments that are too large, or that the real one lacks, and can choose the wrong order."], "caution": "The crystal's structure or ground state is in some doubt; see the notes after the results.", "values": {"filled_shells": {"Rb 4p": {"electrons_per_atom": 6.0, "centre_eV": -11.27, "lower_mark_eV": -11.8, "upper_mark_eV": -11.1}, "Pb 6s": {"electrons_per_atom": 1.9, "centre_eV": -6.49, "lower_mark_eV": -9.3, "upper_mark_eV": -0.7}, "Pb 6p": {"electrons_per_atom": 1.5, "centre_eV": null, "lower_mark_eV": null, "upper_mark_eV": -2.0}, "Pu 6d": {"electrons_per_atom": 2.2, "centre_eV": null, "lower_mark_eV": null, "upper_mark_eV": -1.8}, "Pu 5f": {"electrons_per_atom": 5.1, "centre_eV": -1.59, "lower_mark_eV": -2.6, "upper_mark_eV": -0.5}, "S 3p": {"electrons_per_atom": 4.6, "centre_eV": -2.54, "lower_mark_eV": -3.7, "upper_mark_eV": -1.3}}, "states_at_the_fermi_level_per_eV_per_atom": 0.56, "mean_states_per_eV_per_atom_in_ranges_from_the_fermi_level": {"−1.5 to 0 eV": 0.56, "−0.3 to 0 eV": 0.23, "0 to 0.3 eV": 0.51, "0 to 1.5 eV": 0.36}, "shares_at_the_fermi_level_percent": {"Pu 5f": 94, "S 3p": 3, "Pu 6d": 2, "the rest": 1}, "states_at_the_fermi_level_per_eV_per_atom_of_its_element": {"Pb 6s": 0.004, "Pb 6p": 0.015, "Pu 6d": 0.063, "Pu 5f": 2.64, "S 3p": 0.03}}, "structure": {"cell": {"a": 8.222, "c": 22.626}, "sites": [["Rb", "9d", 0.5, 0, 0.5], ["Pb", "3a", 0, 0, 0], ["Pu", "9e", 0.5, 0, 0], ["S", "6c", 0, 0, 0.2692], ["S", "18h", 0.1549, 0.8451, 0.6021]], "relaxed_in": "r²SCAN+rVV10", "starting_structure": "a calculated one from the Alexandria database"}, "ground_state": {"method": "r²SCAN+rVV10", "program": "our DFT code", "energy_above_hull_meV_per_atom": 19, "magnetic_order": "ferromagnetic", "kind_of_order_is_decided_in_this_method": false}, "notes_on_the_results": {"notes": ["Part of Pb 6p lies far down, among the s bands, which pull its lower mark down to −12.1 eV, and can pull its centre too, which comes out at −4.06 eV, so neither is given as a value.", "Part of Pu 6d lies far down, among the s bands, which pull its lower mark down to −12.5 eV, and can pull its centre too, which comes out at −4.95 eV, so neither is given as a value.", "Within 1.5 eV of the Fermi level the density of states, per eV and atom and averaged over about 0.1 eV, is highest (1.40) at the lower end of that range. Unaveraged, it is under 0.002, as in a gap or a very light band, from about +1.15 to +1.50 eV.", "The remaining notes are on the crystal's structure and ground state.", "The ground state's moments on plutonium are the spins alone, without the orbital moments that spin–orbit coupling brings. The real moments on plutonium, and their order, may be quite different, or they may vanish.", "The magnetic order is undecided, since an order that lay near or below parallel spins in rougher runs has no final run on this structure.", "A distortion to a lower symmetry strains the crystal by up to 0.8% and shifts atoms by up to 0.01 Å, which is averaged out in the structure that is given.", "Spin–orbit coupling takes the ground state's density of states at the Fermi level from 0.56 to 0.85 per eV per atom. So large a change may come from a sharp peak, and is then unreliable."]}, "run_times": {"this_property": ["Our DFT code, r²SCAN+rVV10 single point with density of states (15 atoms, 5×5×5 k-mesh, 900-point k-mesh for the density of states, spin-polarised): 6.5 min on 16 vCPUs (Intel Xeon)."]}}